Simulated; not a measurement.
{"formula": "BaGaGeH", "space_group": "P3m1", "property": "piezoelectric response", "method": {"name": "r²SCAN, from the Berry phases and stresses of strained cells, the Born charges and the vibrations at Γ, at 0 K", "program": "dft", "known_error": "In our tests of r²SCAN on three crystals like wurtzite, d₃₃ was 2 to 20% from the measured one, and a soft crystal's coefficients, or those whose electrons' and atoms' parts largely cancel, can be much further off."}, "notes": ["The H nuclei's zero-point motion is left out, and can change the response greatly where a hydrogen bond is short or a group of atoms turns easily.", "The coefficients are the independent ones of one domain, in Voigt's notation, with x along a and y in the plane of a and b. e is for a held strain, and d for a free crystal. Both change sign in the inverted crystal."], "caution": "Some of these results are doubtful; see the notes after them.", "structure": {"cell": {"a": 4.326, "c": 5.252}, "sites": [["Ba", "1a", 0, 0, 0], ["Ga", "1b", "1/3", "2/3", 0.4523], ["Ge", "1c", "2/3", "1/3", 0.5525], ["H", "1b", "1/3", "2/3", 0.1246]], "relaxed_in": "r²SCAN", "starting_structure": "a calculated one from the Materials Project"}, "values": {"largest_longitudinal_e_C_per_m2": 0.2, "largest_longitudinal_d_pC_per_N": 5.3, "largest_shear_d_pC_per_N": 6.8, "size_of_hydrostatic_d_pC_per_N": 2.2, "largest_longitudinal_g_mV_m_per_N": 30.6, "largest_thickness_coupling_k2_percent": 0.3, "largest_shear_thickness_coupling_k2_percent": 0.9, "largest_clamped_film_e31f_C_per_m2": 0.5, "largest_harvesting_figure_GPa": 1.5, "e_C_per_m2": {"e15": 0.23, "e22": 0.07, "e31": -0.41, "e33": 0.2}, "d_pC_per_N": {"d15": 5.9, "d22": -0.3, "d31": -3.8, "d33": 5.3}, "elastic_constants_GPa": {"C11": 122, "C12": 22.5, "C13": 24.2, "C33": 71.2, "C44": 41.4, "C14": -17.6}}, "ground_state": {"method": "r²SCAN", "program": "dft", "energy_above_hull_meV_per_atom": 0, "magnetic_order": "none"}, "notes_on_the_results": {"notes": ["The longitudinal e is largest in size along c, at +0.20 C/m². Of that, +0.52 comes from the electrons with the atoms held, and −0.32 from the atoms' shifts, to which the vibration at 1206 cm⁻¹ (99% H, by kinetic energy) gives −0.43.", "A plate's most nearly longitudinal thickness vibration has a coupling k² of up to 0.3%, with the plate's normal along c. Along it, the static permittivity with the cell held is 19.1, and the stiffness against stretching is 71 GPa. A shear thickness vibration's k² is up to 0.9%, with the normal along (x, y, z) = (0.00, −0.69, 0.72). Its motion is along (x, y, z) = (0.00, 0.67, 0.74), with an e of 0.24 C/m² in size and a stiffness at zero field of 35.1 GPa. The static permittivity along that normal is 20.7.", "In a film that its substrate holds in the plane, the transverse coefficient e₃₁,f, which is the charge on its faces for a stretch in the plane, is up to 0.50 C/m² in size, with the film's normal along (x, y, z) = (0.00, 0.22, 0.98). With that normal, e₃₁,f is −0.50 C/m² for a stretch along (x, y, z) = (1.00, 0.00, 0.00), against −0.43 for one across that. Of the −0.50, −0.44 comes from the electrons with the atoms held, and −0.06 from the atoms' shifts, to which the vibration at 110 cm⁻¹ (47% Ba and 45% Ge, by kinetic energy) gives −0.15. The harvesting figure e₃₁,f²/ε is up to 1.5 GPa, with the normal along (x, y, z) = (0.00, 0.20, 0.98), where the film's relative permittivity is 19.3.", "In size, the largest longitudinal d is 5.3 pC/N, along c. The largest voltage coefficient g of a plate with electrodes on its faces, which is d over the free crystal's permittivity, both along its normal, is 30.6 mV m/N, along c. The largest shear coefficient of any cut is 6.8 pC/N in size, with the field along (x, y, z) = (0.00, 0.80, 0.60), and the shear in a plane that contains the field. The hydrostatic coefficient, which is the polarisation that an equal pressure on all sides gives, is 2.2 pC/N in size. For a field along the polar axis, in whichever sense gives the larger result, the least of the three principal strain coefficients is −3.8 pC/N.", "The electrons' and the atoms' parts largely cancel, so e and the figures that follow from it are rough.", "A run warned that its k-mesh is coarse for the Berry phase, since the states at two neighbouring points overlap by only 0.73. So e and the figures that follow from it may be off, by an amount that we haven't tested.", "The remaining notes are on the crystal's structure and ground state.", "At its size, the gap in r²SCAN is typically 20 to 40% too narrow, by our tests, and can be under half the real one."]}, "run_times": {"this_property": ["r²SCAN DFPT Γ-point phonons, permittivity and Born charges with their ground state (4 atoms, 525 k-points, 1,029-point k-mesh for the density and further k-points of its own for the field's response): 33 s on 16 vCPUs (AMD EPYC).", "r²SCAN single point with Berry-phase polarisation, 5 runs (4 atoms, 1,089 k-points): 13 to 23 s each on 4 vCPUs (AMD EPYC), summing to 1.7 min.", "Together these used 15 vCPU-minutes."]}}